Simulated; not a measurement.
{"subject": "A step of wet etching: the Si–O bond of Si(OH)₂–O in the ring Si(OH)₂O(SiH₂O)₂, attacked in water by OH⁻, with 3 further water molecules", "context": "The cluster is a free molecule that stands for one site of strained SiO₂, with no lattice to hold it. The etchant is met in TMAH, KOH and ammonia baths. Clusters and etchants are crossed systematically, so this needn't be a workable etch, and one step's rate isn't a film's etch rate.", "cluster_smiles": "O[Si:1]1(O)O[SiH2]O[SiH2][O:2]1", "etchant_smiles": "[OH-:3]", "numbered_atoms": "1 is the centre, 2 leaves it, and 3 or an atom like it attacks. Protons on N, O, S and halogens are free to move, so the names are of the starting forms.", "total_charge": -1, "method": {"search": "A learned potential (OrbMol-v2), with a correction for the solvent that we fitted to DFT, searched at random for the complexes, intermediates and saddles, with protons passing directly or by way of the other molecules. It kept only paths on which the named etchant breaks the named bond, though a water may bind the centre too, and which leave the cluster's other bonds whole. So an attack by another of the molecules, on another bond or on a capping group may be faster. Most of that search ran on a quicker network that we taught to copy the potential, which then refined the lowest. All structures are closed shells, so no path by way of radicals, or of the solid's own electrons and holes, was searched.", "structures_and_vibrations": "B3LYP-D4 in PySCF, in a C-PCM continuum of water with SMD's radii (but at least 2 Å for metals), then converged the lowest candidates, followed each saddle downhill to both its ends by relaxations in short steps, and gave the vibrations, by differences of its forces. Its basis is def2-SVP on H to F, and def2-TZVP on heavier atoms without the main groups' f functions, with diffuse functions on N, chalcogens and halogens. Every structure, vibration and energy here is from DFT or beyond. ", "energies": "Final energies are single points by PySCF, in the def2-TZVPD basis with density fitting, in SMD's continuum of water at 25 °C, with SMD18's radii for Br and I and at least 2 Å for each metal. Elements past Kr have def2's scalar-relativistic core potentials, and there is no other relativity, no spin–orbit coupling and no counterpoise correction. The second continuum is C-PCM, with 1.2 times the van der Waals radii (1.32 Å for H, and at least 2.4 Å for metals) and no surface tensions. The values in a vacuum are on the same structures. There most ions with two or more negative charges don't bind their last electrons, which only the basis holds in. CCSD(T) is a composite estimate of its basis limit in a vacuum, with ωB97M-V's solvation energy added: Hartree–Fock in quadruple zeta, MP2's correlation extrapolated from triple and quadruple zeta (both by PySCF), and Psi4's DLPNO-CCSD(T) less its local MP2 in triple zeta, with its normal cut-offs, but for a tight one on pairs and looser ones on triples. The bases are jun-cc-pV(n+d)Z for H, B to F and Al to Cl, cc-pwCVnZ for the d block, and aug-cc-pwCVnZ less its highest diffuse shell for the heavier p block, with core potentials from Cu on. The d block's outer cores and the heavier p block's d shells are correlated, and other cores are frozen. On 14 small reactions of ours, the local approximation was 0.014 eV (0.6% of their mean size) from canonical CCSD(T) on average, and at most 0.04 eV (3%), and bound every complex a little too weakly.", "charges_and_bond_orders": "Charges, Wiberg's bond orders (both in intrinsic atomic orbitals) and frontier levels are ωB97M-V's in SMD. Atoms are numbered by their lines in that point's own structure, and angles are in degrees.", "free_energies": "A free energy adds to each method's energy the zero-point and thermal terms of a rigid rotor and harmonic oscillator, with Grimme's free-rotor entropy for soft modes, at 1 mol/L. Each state is the lowest arrangement that was found for it, with no symmetry number or entropy of conformers, so values are for one bond. Changes of conformer and of hydrogen bonds, the moves of protons away from an intermediate's centre or within the reactants' and products' complexes, and a metal's uptake of water are all taken to be fast.", "barriers_and_rates": "The barrier is the largest rise in free energy along the path, from the separate reactants, their complex, or any intermediate that is reached before that rise's top. B3LYP-D4, with estimated thermal terms, judges which minima off the path are so reached. But where such a minimum seemed deep enough to raise the barrier, and its way in lay within about 30 kJ/mol of that top, ωB97M-V at 25 °C settles it for all methods. Every method's barrier is along the path that is lowest by ωB97M-V, which needn't be its own lowest. Rates are Eyring's, with no tunnelling or recrossing. The continuum is that of pure water at 25 °C at every temperature, which is a rough stand-in for a hot or concentrated bath, and its own entropy is counted in the energy. Bringing molecules together costs a gas's entropy here, so a barrier from the separate reactants probably grows too fast with temperature, by roughly 15 kJ/mol in 100 K, and these rates give no reliable activation energy."}, "known_errors": "These calculations missed their check against measurements, in every method. On 31 measured rates of molecules in water, ωB97M-V's barriers are 13 kJ/mol (17%) off on average, which is over a hundredfold in rate. It orders 49 of 53 clearly different pairs of molecules' rates rightly, but its differences are about as far off as the measured ones are large. Against 19 etch rates of Si, Ge and their compounds, each taken as one site's barrier, it's 27 kJ/mol (30%) off, and orders only 16 of 21 clear pairs rightly, so it doesn't predict selectivities. Its 22 activation energies are 30 kJ/mol (51%) too low on average. No molecule tested an oxidation, fluoride's attack on Si, or any bond of Si or Ge but Si–O, and nothing tested HfO₂, ZrO₂, a low-k film or any III–V compound but AlN. For Si–O bonds, ωB97M-V's barriers are 13 kJ/mol (19%) too high on average for four methylsiloxanes with H₃O⁺ and OH⁻, but 30 (30%) too low against six etch rates of silica. Water's own path also runs in such a bath, so a barrier above water's doesn't mean that this etchant slows the step. In our own tests, three new searches in place of the one, with an earlier and less thorough way of following them up, moved 102 barriers by 4 kJ/mol (6%) on average, 13 of them by over 10, and by at most 26. Converging and vibrating the structures again in a triple-zeta basis on every atom moved 21 smaller cases' barriers by 1.2 kJ/mol (1.4%) on average, and by at most 4. The forces leave out the grid's response. Adding it, on a finer grid, moved 34 structures' free energies by 0.3 kJ/mol on average (0.4% of a typical barrier), and by at most 3.", "separate_reactants": {"about": "The zero of every level is the cluster alone at 1 mol/L, and the etchant together with its waters at 1 mol/L, each in the continuum.", "cluster": {"centre": "Si2", "centre's_charge": 1.96, "centre's_neighbours": [{"atoms": "Si2–O8", "group": "O(Si), which leaves", "length_ang": 1.639, "bond_order": 0.71, "charge": -1.02, "hydrogen_bonds_accepted": 0}, {"atoms": "Si2–O1", "group": "OH", "length_ang": 1.625, "bond_order": 0.77, "charge": -0.91, "hydrogen_bonds_accepted": 0, "angle_from_the_leaving_atom": 112}, {"atoms": "Si2–O3", "group": "OH", "length_ang": 1.625, "bond_order": 0.77, "charge": -0.91, "hydrogen_bonds_accepted": 0, "angle_from_the_leaving_atom": 112}, {"atoms": "Si2–O4", "group": "O(Si)", "length_ang": 1.639, "bond_order": 0.71, "charge": -1.02, "hydrogen_bonds_accepted": 0, "angle_from_the_leaving_atom": 106}], "highest_filled_eV": -10.869, "lowest_empty_eV": 0.649}, "etchant_with_its_waters": {"molecules": "OH⁻ + 3 H₂O", "highest_filled_eV": -9.85}}, "mechanism": "associative: the centre takes a new group, and the bond breaks afterwards", "lowest_path_found": [{"point": "the reactants' complex", "molecules": "Si₃H₅O₅⁻ + 4 H₂O", "free_energy_at_25_C_kJ_per_mol": {"ωB97M-V": -16.9, "PBE0-D3(BJ)": -18.0, "r²SCAN-D4": -22.2, "LC-ωPBE-D3(BJ)": -10.9, "ωB97M-V in C-PCM": -21.3}, "energy_without_thermal_terms_by_ωB97M-V_kJ_per_mol": -93.0, "centre": "Si2", "centre's_charge": 1.87, "centre's_neighbours": [{"atoms": "Si2–O8", "group": "O(Si), which leaves", "length_ang": 1.665, "bond_order": 0.66, "charge": -1.03, "hydrogen_bonds_accepted": 0}, {"atoms": "Si2–O1", "group": "OH", "length_ang": 1.645, "bond_order": 0.74, "charge": -0.95, "hydrogen_bonds_accepted": 0, "angle_from_the_leaving_atom": 105}, {"atoms": "Si2–O3", "group": "O", "length_ang": 1.579, "bond_order": 0.98, "charge": -1.09, "hydrogen_bonds_accepted": 2, "angle_from_the_leaving_atom": 114}, {"atoms": "Si2–O4", "group": "O(Si)", "length_ang": 1.672, "bond_order": 0.65, "charge": -1.03, "hydrogen_bonds_accepted": 0, "angle_from_the_leaving_atom": 103}]}, {"point": "saddle 1", "what": "Between the two ends of its descents, Si2–O11 forms, H14 moves from O12 to O3 and H22 moves from O11 to O12.", "unstable_mode_per_cm": "255i", "that_mode_mostly_changes": ["O12–H22", "O11–H22", "Si2–O11"], "free_energy_at_25_C_kJ_per_mol": {"ωB97M-V": 40.5, "PBE0-D3(BJ)": 42.8, "r²SCAN-D4": 33.4, "LC-ωPBE-D3(BJ)": 45.4, "ωB97M-V in C-PCM": 33.6}, "energy_without_thermal_terms_by_ωB97M-V_kJ_per_mol": -33.6, "centre": "Si2", "centre's_charge": 1.87, "centre's_neighbours": [{"atoms": "Si2–O8", "group": "O(Si), which leaves", "length_ang": 1.665, "bond_order": 0.66, "charge": -1.02, "hydrogen_bonds_accepted": 0}, {"atoms": "Si2–O1", "group": "OH", "length_ang": 1.658, "bond_order": 0.73, "charge": -0.91, "hydrogen_bonds_accepted": 0, "angle_from_the_leaving_atom": 118}, {"atoms": "Si2–O3", "group": "OH", "length_ang": 1.652, "bond_order": 0.74, "charge": -0.92, "hydrogen_bonds_accepted": 1, "angle_from_the_leaving_atom": 117}, {"atoms": "Si2–O4", "group": "O(Si)", "length_ang": 1.705, "bond_order": 0.6, "charge": -1.03, "hydrogen_bonds_accepted": 0, "angle_from_the_leaving_atom": 99}, {"atoms": "Si2–O11", "group": "OH₂", "length_ang": 2.124, "bond_order": 0.3, "charge": -0.79, "hydrogen_bonds_accepted": 0, "angle_from_the_leaving_atom": 83}], "other_changing_bonds": [{"atoms": "O11–H22", "length_ang": 1.1, "bond_order": 0.54}, {"atoms": "O12–H14", "length_ang": 1.656, "bond_order": 0.14}, {"atoms": "O12–H22", "length_ang": 1.353, "bond_order": 0.31}]}, {"point": "intermediate 1", "what": "an adduct", "molecules": "Si₃H₇O₆⁻ + 3 H₂O", "free_energy_at_25_C_kJ_per_mol": {"ωB97M-V": -0.5, "PBE0-D3(BJ)": 6.4, "r²SCAN-D4": 1.2, "LC-ωPBE-D3(BJ)": 5.2, "ωB97M-V in C-PCM": -0.8}, "energy_without_thermal_terms_by_ωB97M-V_kJ_per_mol": -82.3, "centre": "Si2", "centre's_charge": 1.85, "centre's_neighbours": [{"atoms": "Si2–O8", "group": "O(Si), which leaves", "length_ang": 1.69, "bond_order": 0.63, "charge": -1.02, "hydrogen_bonds_accepted": 0}, {"atoms": "Si2–O1", "group": "OH", "length_ang": 1.689, "bond_order": 0.69, "charge": -0.93, "hydrogen_bonds_accepted": 0, "angle_from_the_leaving_atom": 117}, {"atoms": "Si2–O3", "group": "OH", "length_ang": 1.697, "bond_order": 0.65, "charge": -0.89, "hydrogen_bonds_accepted": 1, "angle_from_the_leaving_atom": 117}, {"atoms": "Si2–O4", "group": "O(Si)", "length_ang": 1.779, "bond_order": 0.54, "charge": -1.04, "hydrogen_bonds_accepted": 0, "angle_from_the_leaving_atom": 94}, {"atoms": "Si2–O9", "group": "OH", "length_ang": 1.776, "bond_order": 0.54, "charge": -0.91, "hydrogen_bonds_accepted": 1, "angle_from_the_leaving_atom": 91}]}, {"point": "saddle 2", "what": "Between the two ends of its descents, Si2–O8 breaks.", "unstable_mode_per_cm": "205i", "that_mode_mostly_changes": ["Si2–O8"], "free_energy_at_25_C_kJ_per_mol": {"ωB97M-V": 12.7, "PBE0-D3(BJ)": 19.7, "r²SCAN-D4": 13.0, "LC-ωPBE-D3(BJ)": 22.2, "ωB97M-V in C-PCM": 9.8}, "energy_without_thermal_terms_by_ωB97M-V_kJ_per_mol": -65.7, "centre": "Si2", "centre's_charge": 1.89, "centre's_neighbours": [{"atoms": "Si2–O8", "group": "O(Si), which leaves", "length_ang": 2.248, "bond_order": 0.25, "charge": -1.05, "hydrogen_bonds_accepted": 1}, {"atoms": "Si2–O1", "group": "OH", "length_ang": 1.666, "bond_order": 0.7, "charge": -0.88, "hydrogen_bonds_accepted": 1, "angle_from_the_leaving_atom": 80}, {"atoms": "Si2–O3", "group": "OH", "length_ang": 1.66, "bond_order": 0.71, "charge": -0.89, "hydrogen_bonds_accepted": 1, "angle_from_the_leaving_atom": 80}, {"atoms": "Si2–O4", "group": "O(Si)", "length_ang": 1.642, "bond_order": 0.7, "charge": -1.01, "hydrogen_bonds_accepted": 0, "angle_from_the_leaving_atom": 88}, {"atoms": "Si2–O9", "group": "OH", "length_ang": 1.681, "bond_order": 0.67, "charge": -0.94, "hydrogen_bonds_accepted": 0, "angle_from_the_leaving_atom": 170}]}, {"point": "the products' complex", "molecules": "Si₃H₇O₆⁻ + 3 H₂O", "free_energy_at_25_C_kJ_per_mol": {"ωB97M-V": -29.4, "PBE0-D3(BJ)": -32.6, "r²SCAN-D4": -38.7, "LC-ωPBE-D3(BJ)": -24.3, "ωB97M-V in C-PCM": -35.0}, "energy_without_thermal_terms_by_ωB97M-V_kJ_per_mol": -101.6, "centre": "Si2", "centre's_charge": 1.94, "centre's_neighbours": [{"atoms": "Si2–O8", "group": "O(Si), which leaves", "length_ang": 3.474, "bond_order": 0, "charge": -1.03, "hydrogen_bonds_accepted": 3}, {"atoms": "Si2–O1", "group": "OH", "length_ang": 1.63, "bond_order": 0.77, "charge": -0.95, "hydrogen_bonds_accepted": 0}, {"atoms": "Si2–O3", "group": "OH", "length_ang": 1.635, "bond_order": 0.76, "charge": -0.91, "hydrogen_bonds_accepted": 0}, {"atoms": "Si2–O4", "group": "O(Si)", "length_ang": 1.637, "bond_order": 0.7, "charge": -1.02, "hydrogen_bonds_accepted": 0}, {"atoms": "Si2–O9", "group": "OH", "length_ang": 1.631, "bond_order": 0.76, "charge": -0.94, "hydrogen_bonds_accepted": 1}]}], "barrier": {"at_25_C_kJ_per_mol": {"ωB97M-V": 57.4, "PBE0-D3(BJ)": 60.9, "r²SCAN-D4": 55.7, "LC-ωPBE-D3(BJ)": 56.3, "ωB97M-V in C-PCM": 54.9}, "range_over_the_methods_kJ_per_mol": 6.0, "that_range_as_percent_of_ωB97M-V's_barrier": 10, "by_ωB97M-V_it_runs": "from the reactants' complex to saddle 1", "its_parts_by_ωB97M-V_kJ_per_mol": {"energy_in_a_vacuum": 52.6, "the_continuum": 6.9, "zero_point_energy": -6.8, "thermal_enthalpy": -3.2, "minus_T_times_entropy": 8.0}, "the_same_rise_by_the_structures'_B3LYP-D4_kJ_per_mol": 69.4}, "rates": [{"celsius": 25, "barrier_by_ωB97M-V_kJ_per_mol": 57.4, "log10_of_the_rate_per_second_with_1_mol_per_L_of_etchant": {"ωB97M-V": 2.7, "PBE0-D3(BJ)": 2.1, "r²SCAN-D4": 3.0, "LC-ωPBE-D3(BJ)": 2.9, "ωB97M-V in C-PCM": 3.2}, "log10_of_the_dilute_rate_constant_from_the_separate_reactants_by_ωB97M-V_L_per_mol_s": 5.7}, {"celsius": 80, "barrier_by_ωB97M-V_kJ_per_mol": 58.6, "log10_of_the_rate_per_second_with_1_mol_per_L_of_etchant": {"ωB97M-V": 4.2, "PBE0-D3(BJ)": 3.7, "r²SCAN-D4": 4.5, "LC-ωPBE-D3(BJ)": 4.4, "ωB97M-V in C-PCM": 4.6}}], "another_path": {"mechanism": "associative: the centre takes a new group, and the bond breaks afterwards", "points": ["the reactants' complex", {"point": "saddle 3", "what": "Between the two ends of its descents, Si2–O9 forms and H13 moves from O11 to O1.", "unstable_mode_per_cm": "114i", "that_mode_mostly_changes": ["Si2–O9"], "free_energy_at_25_C_kJ_per_mol": {"ωB97M-V": 49.7, "PBE0-D3(BJ)": 53.4, "r²SCAN-D4": 43.1, "LC-ωPBE-D3(BJ)": 57.6, "ωB97M-V in C-PCM": 43.0}, "energy_without_thermal_terms_by_ωB97M-V_kJ_per_mol": -27.0, "centre": "Si2", "centre's_charge": 1.87, "centre's_neighbours": [{"atoms": "Si2–O8", "group": "O(Si), which leaves", "length_ang": 1.704, "bond_order": 0.61, "charge": -1.03, "hydrogen_bonds_accepted": 0}, {"atoms": "Si2–O1", "group": "OH", "length_ang": 1.621, "bond_order": 0.82, "charge": -0.96, "hydrogen_bonds_accepted": 0, "angle_from_the_leaving_atom": 99}, {"atoms": "Si2–O3", "group": "OH", "length_ang": 1.661, "bond_order": 0.72, "charge": -0.92, "hydrogen_bonds_accepted": 0, "angle_from_the_leaving_atom": 97}, {"atoms": "Si2–O4", "group": "O(Si)", "length_ang": 1.659, "bond_order": 0.67, "charge": -1.02, "hydrogen_bonds_accepted": 0, "angle_from_the_leaving_atom": 99}, {"atoms": "Si2–O9", "group": "OH₂", "length_ang": 2.252, "bond_order": 0.22, "charge": -0.75, "hydrogen_bonds_accepted": 0, "angle_from_the_leaving_atom": 174}], "other_changing_bonds": [{"atoms": "O1–H13", "length_ang": 1.03, "bond_order": 0.64}, {"atoms": "O11–H13", "length_ang": 1.527, "bond_order": 0.21}]}, {"point": "intermediate 2", "what": "an adduct", "molecules": "Si₃H₈O₆ + OH⁻ + 2 H₂O", "free_energy_at_25_C_kJ_per_mol": {"ωB97M-V": 49.6, "PBE0-D3(BJ)": 52.0, "r²SCAN-D4": 41.4, "LC-ωPBE-D3(BJ)": 55.7, "ωB97M-V in C-PCM": 43.5}, "energy_without_thermal_terms_by_ωB97M-V_kJ_per_mol": -30.4, "centre": "Si2", "centre's_charge": 1.86, "centre's_neighbours": [{"atoms": "Si2–O8", "group": "O(Si), which leaves", "length_ang": 1.735, "bond_order": 0.58, "charge": -1.03, "hydrogen_bonds_accepted": 0}, {"atoms": "Si2–O1", "group": "OH", "length_ang": 1.641, "bond_order": 0.78, "charge": -0.96, "hydrogen_bonds_accepted": 0, "angle_from_the_leaving_atom": 95}, {"atoms": "Si2–O3", "group": "OH", "length_ang": 1.671, "bond_order": 0.7, "charge": -0.92, "hydrogen_bonds_accepted": 0, "angle_from_the_leaving_atom": 93}, {"atoms": "Si2–O4", "group": "O(Si)", "length_ang": 1.671, "bond_order": 0.65, "charge": -1.02, "hydrogen_bonds_accepted": 0, "angle_from_the_leaving_atom": 97}, {"atoms": "Si2–O9", "group": "OH₂", "length_ang": 2.004, "bond_order": 0.34, "charge": -0.72, "hydrogen_bonds_accepted": 0, "angle_from_the_leaving_atom": 174}]}, {"point": "saddle 4", "what": "Between the two ends of its descents, H24 moves from O9 to O12 and H25 moves from O12 to O11.", "unstable_mode_per_cm": "939i", "that_mode_mostly_changes": ["O12–H25", "O11–H25"], "free_energy_at_25_C_kJ_per_mol": {"ωB97M-V": 46.9, "PBE0-D3(BJ)": 46.9, "r²SCAN-D4": 33.9, "LC-ωPBE-D3(BJ)": 51.0, "ωB97M-V in C-PCM": 41.5}, "energy_without_thermal_terms_by_ωB97M-V_kJ_per_mol": -23.4, "note": "By ωB97M-V, with the thermal terms, it lies under a neighbouring minimum, and so is no barrier from that side.", "centre": "Si2", "centre's_charge": 1.86, "centre's_neighbours": [{"atoms": "Si2–O8", "group": "O(Si), which leaves", "length_ang": 1.744, "bond_order": 0.57, "charge": -1.04, "hydrogen_bonds_accepted": 0}, {"atoms": "Si2–O1", "group": "OH", "length_ang": 1.656, "bond_order": 0.74, "charge": -0.94, "hydrogen_bonds_accepted": 0, "angle_from_the_leaving_atom": 93}, {"atoms": "Si2–O3", "group": "OH", "length_ang": 1.674, "bond_order": 0.7, "charge": -0.92, "hydrogen_bonds_accepted": 0, "angle_from_the_leaving_atom": 92}, {"atoms": "Si2–O4", "group": "O(Si)", "length_ang": 1.675, "bond_order": 0.65, "charge": -1.02, "hydrogen_bonds_accepted": 0, "angle_from_the_leaving_atom": 96}, {"atoms": "Si2–O9", "group": "OH₂", "length_ang": 1.932, "bond_order": 0.38, "charge": -0.73, "hydrogen_bonds_accepted": 0, "angle_from_the_leaving_atom": 175}], "other_changing_bonds": [{"atoms": "O9–H24", "length_ang": 1.04, "bond_order": 0.63}, {"atoms": "O11–H25", "length_ang": 1.208, "bond_order": 0.44}, {"atoms": "O12–H24", "length_ang": 1.511, "bond_order": 0.21}, {"atoms": "O12–H25", "length_ang": 1.22, "bond_order": 0.43}], "other_imaginary_modes_counted_as_real_per_cm": ["14i"]}, "intermediate 1", "saddle 2", "the products' complex"], "barrier_at_25_C_kJ_per_mol": {"ωB97M-V": 66.6, "PBE0-D3(BJ)": 71.4, "r²SCAN-D4": 65.3, "LC-ωPBE-D3(BJ)": 68.5, "ωB97M-V in C-PCM": 64.9}}, "net_reaction": {"about": "That bond's reaction with the neutral reagent, between separate molecules in the continuum with no explicit water, each at 1 mol/L but for water, which is pure. Against eight measured equilibria, ωB97M-V's net reactions are 28 kJ/mol (109%) too favourable for the four in which HF replaces a borate's OH, and 6 (47%) off on average for the rest.", "smiles": "O + O[Si]1(O)O[SiH2]O[SiH2]O1 >> O[SiH2]O[SiH2]O[Si](O)(O)O", "free_energy_at_25_C_kJ_per_mol": {"ωB97M-V": 13.3, "PBE0-D3(BJ)": 10.5, "r²SCAN-D4": 8.9, "LC-ωPBE-D3(BJ)": 15.4, "CCSD(T)": 15.5, "ωB97M-V in C-PCM": 12.3}, "energy_without_thermal_terms_by_ωB97M-V_kJ_per_mol": -15.0}, "starts_in_the_search": 9281, "series": ["Si(OH)₂ in a ring of O and SiH₂, in which what changes is the ring's size", "Si(OH)₂–O in the ring Si(OH)₂O(SiH₂O)₂ with each etchant"], "structures_ang": {"the separate cluster": ["O 1.630 1.634 1.408", "Si 0.317 0.715 1.139", "O -0.512 0.855 2.529", "O 0.708 -0.841 0.806", "Si 0.437 -1.855 -0.472", "O -0.431 -0.987 -1.577", "Si -1.015 0.557 -1.584", "O -0.547 1.238 -0.152", "H 2.289 1.741 0.706", "H -1.347 0.377 2.639", "H -0.353 -3.014 -0.019", "H 1.727 -2.257 -1.061", "H -0.416 1.307 -2.703", "H -2.487 0.531 -1.656"], "the reactants' complex": ["O 1.001 1.543 0.446", "Si 0.776 0.199 -0.473", "O 0.784 -1.159 0.332", "O -0.645 0.399 -1.330", "Si -1.030 0.673 -2.897", "O 0.387 0.739 -3.748", "Si 1.960 0.577 -3.264", "O 1.950 0.296 -1.650", "O -0.017 1.207 2.950", "O -2.478 0.212 2.160", "O -1.576 -2.084 1.004", "O 1.412 -1.173 2.884", "H 0.629 1.500 1.366", "H -0.670 -1.758 0.699", "H -1.734 1.964 -3.035", "H -1.854 -0.436 -3.422", "H 2.685 1.830 -3.559", "H 2.568 -0.567 -3.973", "H -0.925 0.884 2.736", "H -2.215 -0.649 1.739", "H -3.066 -0.032 2.889", "H -2.052 -2.311 0.192", "H 1.236 -1.186 1.890", "H 2.368 -1.049 2.974", "H 0.505 0.381 3.089"], "saddle 1": ["O 1.924 0.464 2.349", "Si 0.813 0.087 1.177", "O -0.786 0.468 1.340", "O 0.653 -1.534 1.685", "Si 0.624 -3.001 0.995", "O 1.055 -2.826 -0.597", "Si 1.478 -1.451 -1.406", "O 1.367 -0.192 -0.368", "O -2.222 -1.049 -0.574", "O -1.921 1.239 -2.166", "O 1.065 2.123 0.630", "O -1.207 2.650 -0.066", "H 2.181 1.397 2.338", "H -1.093 1.324 0.918", "H -0.728 -3.598 1.050", "H 1.603 -3.899 1.650", "H 2.874 -1.574 -1.875", "H 0.558 -1.256 -2.544", "H -1.798 -0.655 0.216", "H -2.737 1.583 -2.556", "H -2.170 -0.313 -1.226", "H 0.093 2.493 0.272", "H 1.680 2.190 -0.116", "H -1.712 1.856 -1.396", "H -1.594 3.471 0.268"], "intermediate 1": ["O -2.191 -2.200 -0.516", "Si -0.830 -1.258 -0.177", "O 0.613 -1.831 0.509", "O -1.432 -0.990 1.475", "Si -1.660 0.221 2.511", "O -1.499 1.656 1.686", "Si -1.229 1.832 0.066", "O -0.902 0.380 -0.586", "O -0.173 -1.676 -1.774", "O 2.667 1.583 -0.643", "O 2.037 0.242 1.734", "O 2.003 -0.302 -2.497", "H -2.818 -2.192 0.222", "H 1.232 -2.165 -0.157", "H -3.026 0.174 3.087", "H -0.670 0.222 3.614", "H -0.084 2.750 -0.124", "H -2.442 2.403 -0.563", "H 1.169 -0.801 -2.253", "H -0.825 -1.596 -2.483", "H 2.392 0.928 -1.336", "H 1.530 -0.522 1.384", "H 2.040 2.316 -0.733", "H 1.824 0.079 -3.370", "H 2.276 0.748 0.925"], "saddle 2": ["O 0.262 1.358 -0.538", "Si -0.997 0.342 -0.142", "O -1.068 -1.224 -0.688", "O -1.753 0.686 1.275", "Si -1.663 0.819 2.899", "O -0.351 0.011 3.459", "Si 0.870 -0.775 2.631", "O 0.665 -0.581 1.057", "O -2.115 0.912 -1.260", "O 2.442 -1.509 -0.785", "O 0.600 -1.412 -3.039", "O 0.972 1.358 -3.209", "H 1.045 1.132 -0.008", "H -0.471 -1.773 -0.152", "H -2.886 0.231 3.488", "H -1.546 2.249 3.265", "H 2.147 -0.196 3.132", "H 0.810 -2.200 3.061", "H -2.308 1.858 -1.209", "H 1.901 -1.517 -1.600", "H 1.820 -1.178 -0.086", "H 0.728 -0.454 -3.224", "H -0.100 -1.423 -2.355", "H 0.710 1.456 -2.263", "H 0.288 1.830 -3.707"], "the products' complex": ["O -0.045 -2.583 0.259", "Si -1.078 -1.707 -0.648", "O -1.678 -2.768 -1.738", "O -2.304 -1.120 0.264", "Si -2.785 -0.043 1.401", "O -1.995 1.377 1.245", "Si -0.490 2.089 1.183", "O 0.546 1.199 0.344", "O -0.332 -0.468 -1.403", "O 2.345 -0.585 -2.370", "O 1.718 -0.922 1.428", "O 2.807 1.784 -0.910", "H 0.663 -2.057 0.725", "H -2.411 -2.489 -2.305", "H -2.516 -0.619 2.738", "H -4.226 0.207 1.205", "H -0.729 3.427 0.579", "H -0.052 2.271 2.595", "H 0.004 0.262 -0.767", "H 1.402 -0.677 -2.123", "H 2.606 0.249 -1.919", "H 1.329 -0.073 1.059", "H 2.601 -0.987 1.035", "H 1.943 1.657 -0.422", "H 2.676 2.575 -1.454"], "saddle 3": ["O 1.261 0.469 0.284", "Si 0.484 -0.764 -0.426", "O 0.689 -2.309 0.147", "O -0.967 -0.416 -1.151", "Si -1.525 -0.086 -2.652", "O -0.269 -0.247 -3.711", "Si 1.309 -0.661 -3.411", "O 1.460 -0.915 -1.814", "O -0.895 -0.790 1.354", "O 0.638 -0.545 3.640", "O 0.630 1.724 2.419", "O -1.828 1.802 1.641", "H 0.986 0.955 1.149", "H 1.308 -2.818 -0.397", "H -2.028 1.302 -2.706", "H -2.588 -1.048 -3.010", "H 2.175 0.452 -3.858", "H 1.625 -1.893 -4.167", "H -0.394 -0.844 2.204", "H 0.116 -0.486 4.454", "H 0.696 0.407 3.282", "H 1.216 2.472 2.596", "H -0.865 1.920 1.952", "H -1.873 2.238 0.777", "H -1.360 0.080 1.404"], "intermediate 2": ["O 1.192 0.467 0.230", "Si 0.318 -0.815 -0.304", "O 0.599 -2.354 0.284", "O -1.114 -0.479 -1.097", "Si -1.628 -0.103 -2.599", "O -0.337 -0.169 -3.626", "Si 1.223 -0.618 -3.279", "O 1.279 -1.069 -1.726", "O -0.850 -0.727 1.321", "O 0.570 -0.474 3.584", "O 0.635 1.802 2.405", "O -1.817 1.754 1.660", "H 0.968 0.980 1.076", "H 1.208 -2.845 -0.287", "H -2.180 1.269 -2.614", "H -2.648 -1.080 -3.036", "H 2.101 0.545 -3.550", "H 1.596 -1.747 -4.161", "H -0.337 -0.786 2.176", "H 1.441 -0.896 3.537", "H 0.705 0.476 3.225", "H 1.185 2.568 2.614", "H -0.857 1.934 1.967", "H -1.915 2.224 0.819", "H -1.336 0.144 1.381"], "saddle 4": ["O 1.289 0.290 0.170", "Si 0.257 -0.902 -0.335", "O 0.403 -2.475 0.219", "O -1.121 -0.408 -1.149", "Si -1.541 0.122 -2.632", "O -0.228 0.000 -3.626", "Si 1.257 -0.655 -3.270", "O 1.193 -1.245 -1.766", "O -0.837 -0.691 1.244", "O 0.682 -0.623 3.502", "O 0.697 1.765 2.375", "O -1.604 1.698 1.643", "H 1.087 0.825 0.981", "H 0.956 -3.008 -0.369", "H -1.956 1.540 -2.566", "H -2.637 -0.715 -3.167", "H 2.268 0.420 -3.410", "H 1.539 -1.738 -4.239", "H -0.340 -0.838 2.091", "H 0.769 0.340 3.249", "H 0.181 -0.629 4.331", "H 1.077 2.637 2.552", "H -1.696 2.178 0.807", "H -1.241 0.263 1.343", "H -0.454 1.851 2.021"]}, "run_times": ["search by a learned potential (OrbMol-v2) plus a model of solvation (25 atoms): 795 s on 32 vCPUs (AMD EPYC).", "convergence of saddles, with the descents to their ends, by B3LYP-D4 in C-PCM water, in PySCF, 4 runs (25 atoms): 504 to 845 s each on 8 vCPUs (AMD EPYC).", "relaxation of the lowest candidates by B3LYP-D4 in C-PCM water, in PySCF, 6 runs (14 to 25 atoms): 115 to 468 s each on 8 vCPUs (AMD EPYC, Intel Xeon).", "vibrations by B3LYP-D4 in C-PCM water, in PySCF, 10 runs (14 to 25 atoms): 163 to 997 s each on 16 vCPUs (AMD EPYC, Intel Xeon).", "search by a learned potential (OrbMol-v2) plus a model of solvation, 3 runs (11 to 17 atoms): 96 to 298 s each on 16 vCPUs (AMD EPYC, Intel Xeon).", "relaxation of the lowest candidates by B3LYP-D4 in C-PCM water, in PySCF, 2 runs (3 to 11 atoms): 17 to 108 s each on 4 vCPUs (AMD EPYC).", "vibrations by B3LYP-D4 in C-PCM water, in PySCF, 2 runs (3 to 11 atoms): 7 to 101 s each on 4 vCPUs (AMD EPYC).", "search by a learned potential (OrbMol-v2) plus a model of solvation (3 atoms): 10 s on 4 vCPUs (AMD EPYC).", "def2-TZVPD single points in PySCF, in four functionals in SMD water, and in ωB97M-V also in C-PCM and a vacuum, 12 runs (3 to 25 atoms): 18 to 1,146 s each on 4 vCPUs (AMD EPYC, Intel Xeon)."]}